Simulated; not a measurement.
{"formula": "Pd5AuIn3", "space_group": "P6_3/mcm", "property": "orbital make-up of the electronic states", "method": {"name": "r²SCAN, with Löwdin's projections of the states", "program": "our DFT code", "known_error": "In our tests on 61 crystals, our DFT code and VASP agreed within 0.05 eV on a centre and 1 point on a share nine times in ten, but another choice of orbitals often changes a share by 10 to 60% of itself, and typically moves a centre by 0.1 eV, or by 0.3 for an early metal's d and 0.7 for a metal's p."}, "notes": ["Our DFT code projects the states on free atoms' orbitals, made orthogonal by Löwdin's method, and our own script averages over energy, so counts and shares are approximate.", "A shell's centre is the mean energy of the middle 80% of its filled states, over all its element's atoms, and its marks are the means around their 10% and 90% points. Its count includes its share of the bonds, so a formally empty shell has one too.", "Energies are from the Fermi level, and states are counted down to −12 eV, or −17 for In 5s and In 5p. A shell may have gaps between its marks, so its centre is a mean and needn't be a level. Weight in a distant band can pull a mark far out, and the centre too.", "Densities of states are of both spins, and are converged to about 5%, except beside narrow peaks and in dips. Those at the Fermi level are averaged over about 0.1 eV, so beside a steep edge they take in its tail.", "The rest of the states lies in shells that aren't named, such as most elements' outer s, or in no orbital, as between the atoms. Most metals' empty p shells aren't projected on, so their neighbours' counts and shares take in part of that weight.", "These states are calculated without spin–orbit coupling, which would split Au 5d and In 5p."], "structure": {"cell": {"a": 7.923, "c": 5.626}, "sites": [["Pd", "4d", "1/3", "2/3", 0], ["Pd", "6g", 0.3093, 0, 0.25], ["Au", "2b", 0, 0, 0], ["In", "6g", 0.64, 0, 0.25]], "relaxed_in": "r²SCAN", "starting_structure": "a calculated one from the Alexandria database"}, "values": {"filled_shells": {"Pd 4d": {"electrons_per_atom": 9.4, "centre_eV": -2.91, "lower_mark_eV": -4.7, "upper_mark_eV": -1.5}, "Au 5d": {"electrons_per_atom": 9.7, "centre_eV": -4.51, "lower_mark_eV": -6.2, "upper_mark_eV": -2.3}, "In 5s": {"electrons_per_atom": 1.1, "centre_eV": -6.18, "lower_mark_eV": -8.1, "upper_mark_eV": -1.6}, "In 5p": {"electrons_per_atom": 2.0, "centre_eV": -3.55, "lower_mark_eV": -6.6, "upper_mark_eV": -0.5}}, "states_at_the_fermi_level_per_eV_per_atom": 0.33, "mean_states_per_eV_per_atom_in_ranges_from_the_fermi_level": {"−1.5 to 0 eV": 0.47, "−0.3 to 0 eV": 0.32, "0 to 0.3 eV": 0.35, "0 to 1.5 eV": 0.29}, "shares_at_the_fermi_level_percent": {"In 5p": 41, "Pd 4d": 37, "In 5s": 6, "Au 5d": 4, "the rest": 13}, "states_at_the_fermi_level_per_eV_per_atom_of_its_element": {"Pd 4d": 0.22, "Au 5d": 0.11, "In 5s": 0.058, "In 5p": 0.41}}, "ground_state": {"method": "r²SCAN", "program": "our DFT code", "energy_above_hull_meV_per_atom": 32, "magnetic_order": "none"}, "notes_on_the_results": {"notes": ["Within 1.5 eV of the Fermi level the density of states, per eV and atom and averaged over about 0.1 eV, is highest (0.92) at the lower end of that range. Within 1.5 eV of the Fermi level it is lowest (0.18) at +1.25 eV."]}, "run_times": {"this_property": ["Our DFT code, r²SCAN single point with density of states (18 atoms, 175 k-points, 1,200-point k-mesh for the density of states): 55 s on 16 vCPUs (Intel Xeon)."]}}